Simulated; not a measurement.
{"formula": "GaMoO4", "space_group": "I4_1md", "property": "phonon spectrum", "method": {"name": "harmonic phonons by finite displacements in r²SCAN+U", "program": "The DFT code for the forces and phonopy 4.13 for the interpolation, with our own scripts for the force constants and sums", "known_error": "In our tests of r²SCAN on magnetic insulators, mostly with a U, the highest optical frequency at Γ, without any longitudinal shift, was typically 1% from the measured one and at worst 35% (17 crystals), and the entropy, which lacks the spins' part, up to 22% too low (4)."}, "notes": ["The force constants are from frozen waves at 4 distinct wavevectors, on a superlattice that is at least 10 Å across.", "The LO–TO splitting is from Born charges and ε∞ found by perturbation theory with PBEsol+U, on the crystal as relaxed in PBEsol+U, with a U of 4.38 eV on Mo, so the longitudinal modes and the highest frequency are less sure than the rest.", "The sums over the modes are given whether or not the crystal survives to each temperature, and leave out anharmonicity, thermal expansion and the spins' part.", "An instability between the calculated wavevectors could be missed, as could a weak one to a uniform strain.", "The Debye temperature is that of a Debye spectrum with the same mean frequency, and can lie far from the usual one, which rests on the sound waves.", "The dispersion's lines are in the reciprocal axes of the conventional cell, and run from Γ up to the wave that doubles the primitive cell. A point with * is interpolated, which is least sure for the lowest branches, and can make a real mode imaginary. At ζ = 0 the longitudinal modes have their shift for that direction.", "Wavevectors q are in the reciprocal axes of the conventional cell.", "The remaining notes are on the crystal's structure and ground state.", "The gap in r²SCAN+U may be too narrow, but a U on Mo or W can also open a gap in a crystal that is really a metal.", "r²SCAN+U can choose the wrong magnetic order, or give one to a crystal that really has none.", "A U can give moments to a compound with one d electron that really has none, as it does the metal SrVO₃, and VO₂, whose ions really pair."], "structure": {"cell": {"a": 6.411, "c": 6.196}, "sites": [["Ga", "4a", 0, 0, 0], ["Mo", "4a", 0, 0, 0.4819], ["O", "8b", 0, 0.1938, 0.2479], ["O", "8b", 0, 0.206, 0.7631]], "relaxed_in": "r²SCAN+U (U = 2.7 eV on Mo)", "starting_structure": "a calculated one from the Alexandria database"}, "values": {"has_imaginary_modes": false, "highest_frequency_cm-1": 843, "optical_frequencies_at_gamma_cm-1": [143, 143, 158, 168, 198, 198, 254, 254, 259, 261, 261, 295, 304, 322, 323, 323, 328, 431, 435, 435, 476, 480, 480, 501, 558, 566, 566, 635, 655, 655, 678, 796, 842], "frequencies_at_zone_boundary_cm-1": {"q = (0, 0, 1)": [88, 88, 137, 137, 158, 158, 217, 217, 257, 257, 313, 313, 317, 317, 319, 319, 326, 326, 381, 381, 401, 401, 403, 403, 470, 470, 536, 536, 588, 588, 675, 675, 739, 739, 804, 804], "q = (1/2, 0, 1/2)": [101, 120, 128, 162, 166, 190, 208, 215, 217, 245, 255, 263, 275, 284, 295, 310, 318, 333, 362, 364, 386, 410, 417, 475, 498, 502, 547, 548, 581, 607, 646, 656, 710, 745, 812, 819], "q = (1/2, 1/2, 0)": [121, 121, 156, 156, 173, 173, 180, 180, 224, 224, 257, 257, 287, 287, 309, 309, 346, 346, 361, 361, 400, 400, 452, 452, 457, 457, 565, 565, 619, 619, 656, 656, 737, 737, 822, 822]}, "dispersion_cm-1": {"(ζ, 0, 0)": {"ζ = 0": [0, 0, 0, 143, 145, 158, 168, 198, 226, 254, 256, 259, 261, 295, 303, 304, 322, 323, 328, 382, 431, 435, 443, 476, 480, 501, 503, 558, 566, 635, 638, 655, 678, 788, 796, 842], "ζ = 1/2*": [77, 98, 141, 148, 166, 178, 195, 208, 212, 216, 276, 282, 283, 299, 307, 314, 325, 328, 346, 384, 409, 424, 439, 451, 455, 477, 552, 554, 582, 611, 663, 665, 707, 771, 795, 836], "ζ = 1": [88, 88, 137, 137, 158, 158, 217, 217, 257, 257, 313, 313, 317, 317, 319, 319, 326, 326, 381, 381, 401, 401, 403, 403, 470, 470, 536, 536, 588, 588, 675, 675, 739, 739, 804, 804]}, "(ζ, ζ, 0)": {"ζ = 0": [0, 0, 0, 143, 145, 158, 168, 198, 226, 254, 256, 259, 261, 295, 303, 304, 322, 323, 328, 382, 431, 435, 443, 476, 480, 501, 503, 558, 566, 635, 638, 655, 678, 788, 796, 842], "ζ = 1/4*": [75, 93, 132, 150, 151, 160, 183, 198, 205, 242, 256, 260, 275, 295, 299, 311, 315, 333, 337, 389, 412, 420, 442, 461, 471, 478, 552, 554, 596, 606, 663, 668, 682, 781, 797, 841], "ζ = 1/2": [121, 121, 156, 156, 173, 173, 180, 180, 224, 224, 257, 257, 287, 287, 309, 309, 346, 346, 361, 361, 400, 400, 452, 452, 457, 457, 565, 565, 619, 619, 656, 656, 737, 737, 822, 822]}, "(0, 0, ζ)": {"ζ = 0": [0, 0, 0, 143, 143, 158, 168, 198, 198, 254, 254, 261, 261, 295, 298, 304, 323, 323, 328, 412, 431, 435, 435, 476, 480, 480, 558, 559, 566, 566, 655, 655, 678, 715, 809, 842], "ζ = 1/2*": [96, 96, 121, 121, 175, 215, 215, 217, 222, 248, 248, 263, 274, 288, 288, 305, 311, 352, 352, 400, 404, 409, 409, 462, 495, 495, 547, 547, 571, 584, 655, 655, 703, 706, 819, 820], "ζ = 1": [88, 88, 137, 137, 158, 158, 217, 217, 257, 257, 313, 313, 317, 317, 319, 319, 326, 326, 381, 381, 401, 401, 403, 403, 470, 470, 536, 536, 588, 588, 675, 675, 739, 739, 804, 804]}}, "density_of_states": {"bin_width_cm-1": 50, "percent_of_modes": [0, 2, 8, 10, 8, 11, 12, 7, 6, 7, 2, 7, 3, 6, 4, 1, 5]}, "mean_frequency_cm-1": 394, "mean_frequency_by_element_cm-1": {"Ga": 228, "Mo": 256, "O": 470}, "debye_temperature_of_the_mean_frequency_K": 755, "widest_gap_cm-1": 0, "zero_point_energy_meV_per_atom": 73.2, "vibrational_free_energy_meV_per_atom": {"50 K": 73, "100 K": 72, "200 K": 65, "298 K": 52, "600 K": -25, "1000 K": -181}, "vibrational_entropy_J_per_K_mol_atoms": {"50 K": 0.6, "100 K": 3.1, "200 K": 10.1, "298 K": 16.6, "600 K": 31.2, "1000 K": 43.2}, "isochoric_heat_capacity_J_per_K_mol_atoms": {"50 K": 1.7, "100 K": 6.4, "200 K": 14.0, "298 K": 18.3, "600 K": 22.8, "1000 K": 24.1}, "isochoric_specific_heat_at_298_K_J_per_g_K": 0.478, "mean_on_site_force_constant_N_per_m": {"Ga": 259, "Mo": 510, "O": 241}, "rms_displacement_along_one_axis_at_298_K_Å": {"Ga": 0.062, "Mo": 0.054, "O": 0.07}, "rms_displacement_along_one_axis_at_0_K_Å": {"Ga": 0.036, "Mo": 0.031, "O": 0.053}, "rms_displacement_by_axis_at_298_K_Å": {"Ga": {"c": 0.056, "perpendicular to c": 0.064}, "Mo": {"c": 0.053, "perpendicular to c": 0.054}, "O": {"c": 0.066, "perpendicular to c": 0.072}}}, "ground_state": {"method": "r²SCAN+U", "program": "dft", "energy_above_hull_meV_per_atom": 20, "magnetic_order": "antiferromagnetic"}, "notes_on_the_results": {"notes": ["The optical frequencies at Γ are without the shift of the longitudinal modes, which takes none above the highest.", "The zone's boundary is listed only where a wave doubles the cell. The softest mode there has 49% of its kinetic energy on Mo and 42% on Ga, and moves the atoms mostly perpendicular to c.", "The spectrum has no gap wider than 6 cm⁻¹.", "The forces are those of its calculated antiferromagnetic order at 0 K."]}, "run_times": {"this_property": ["r²SCAN+U single point (12 atoms, 6×6×6 k-mesh, spin-polarised): 37 s on 4 vCPUs (AMD EPYC).", "r²SCAN+U single point, 49 runs (spin-polarised): from 15 s (12 atoms, 6×6×6 k-mesh) to 64 s (24 atoms, 108 k-points) on 16 vCPUs (AMD EPYC), summing to 29 min.", "PBEsol+U single point, 5 runs (12 atoms, spin-polarised): from 7 s (45 k-points, light settings) to 26 s (7×7×7 k-mesh) on 4 vCPUs (AMD EPYC), summing to 62 s.", "PBEsol+U search for the lowest filling of the orbitals, 2 runs (12 atoms, 3×3×3 k-mesh, spin-polarised, light settings): 6 to 20 s each on 4 vCPUs (AMD EPYC).", "PBEsol+U relaxation (12 atoms, 72 k-points, spin-polarised, 7 steps): 23 s on 4 vCPUs (AMD EPYC).", "PBEsol+U single point with band energies (12 atoms, 7×7×7 k-mesh, bands at 98 k-points, spin-polarised): 15 s on 16 vCPUs (AMD EPYC).", "PBEsol+U single point with band energies (12 atoms, 7×7×7 k-mesh, bands at 19 k-points, spin-polarised): 29 s on 4 vCPUs (AMD EPYC).", "PBEsol+U DFPT permittivity and Born charges with their ground state (12 atoms, 5×5×5 k-mesh, 6×6×6 k-mesh for the field's response in a reduced basis, 8×8×8 k-mesh for the sum of the electric susceptibility, spin-polarised): 2.1 min on 16 vCPUs (AMD EPYC).", "phonopy, phonon spectrum and thermal properties from given force constants (12 atoms): 6 s on 4 vCPUs (AMD EPYC).", "phonopy, phonon density of states from given force constants (12 atoms): 3 s on 4 vCPUs (AMD EPYC).", "phonopy, phonon dispersion from given force constants (12 atoms): 2 s on 4 vCPUs (AMD EPYC).", "Together these used 8.5 vCPU-hours."]}}